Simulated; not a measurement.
{"formula": "Nb5RhIr4", "space_group": "P4/mmm", "property": "electric field gradients and quadrupole couplings", "method": {"name": "r²SCAN", "program": "dft", "known_error": "These runs use's own PAW data, which differ from the ground state's."}, "notes": ["The gradients are for atoms at rest. Vzz is the tensor's principal value of largest size. A coupling is the size of eQVzz/h, for the isotope's tabulated quadrupole moment Q (Stone, IAEA, INDC(NDS)-0833, 2021). A site's number counts its element's sites in the structure's order.", "Spin–orbit coupling is left out, which can move the gradients at and beside Ir. In our tests it moved some heavy elements' by next to nothing, and Bi's in Bi₂Se₃ by over half."], "caution": "Some of these results are doubtful; see the notes after them.", "structure": {"cell": {"a": 2.86, "c": 19.309}, "sites": [["Nb", "1a", 0, 0, 0], ["Nb", "2g", 0, 0, 0.2004], ["Nb", "2g", 0, 0, 0.4002], ["Rh", "1d", 0.5, 0.5, 0.5], ["Ir", "2h", 0.5, 0.5, 0.1], ["Ir", "2h", 0.5, 0.5, 0.301]], "relaxed_in": "r²SCAN", "starting_structure": "a calculated one from the Alexandria database"}, "values": {"sites": {"Nb1": {"Vzz_1e21_V_per_m2": -0.89, "asymmetry": 0.0, "isotope": "93Nb", "quadrupole_coupling_size_MHz": 6.88, "highest_NQR_line_MHz": 1.15}, "Nb2": {"Vzz_1e21_V_per_m2": -0.76, "asymmetry": 0.0, "isotope": "93Nb", "quadrupole_coupling_size_MHz": 5.87, "highest_NQR_line_MHz": 0.978}, "Nb3": {"Vzz_1e21_V_per_m2": -1.1, "asymmetry": 0.0, "isotope": "93Nb", "quadrupole_coupling_size_MHz": 8.48, "highest_NQR_line_MHz": 1.41}, "Rh": {"Vzz_1e21_V_per_m2": 4.1, "asymmetry": 0.0}, "Ir1": {"Vzz_1e21_V_per_m2": 7.03, "asymmetry": 0.0, "Vzz_axis": "along c", "isotope": "191Ir", "quadrupole_coupling_size_MHz": 139, "highest_NQR_line_MHz": 69.3}, "Ir2": {"Vzz_1e21_V_per_m2": 5.13, "asymmetry": 0.0, "Vzz_axis": "along c", "isotope": "191Ir", "quadrupole_coupling_size_MHz": 101, "highest_NQR_line_MHz": 50.6}}}, "ground_state": {"method": "r²SCAN", "program": "dft", "energy_above_hull_meV_per_atom": 14, "magnetic_order": "none"}, "notes_on_the_results": {"notes": ["At Ir2, a coarser mesh of k-points changes the gradient by 7%.", "By Löwdin's projections in the DFT code, Ir1's d orbitals hold 7.91 electrons, and dxy + dx²−y² − (dxz + dyz)/2 − dz² is 0.00, with z along the axis of Vzz; Ir2's d orbitals hold 7.90 electrons, and dxy + dx²−y² − (dxz + dyz)/2 − dz² is +0.01, with z along the axis of Vzz. These counts move charge from anions to cations, so they compare only between sites with like neighbours, and to about 0.03 electron. A positive imbalance makes Vzz more positive, but uneven p orbitals, which aren't counted, often outweigh it.", "The gradient at Ir1 and Ir2 is less sure than the known error says.", "At Nb1, Nb2, Nb3 and Rh, a coarser mesh of k-points may change the gradient by up to a quarter, or by 0.04 × 10²¹ V/m² where it is small."]}, "run_times": {"this_property": ["r²SCAN single point with electric field gradients (10 atoms, 2,352 k-points): 35 s on 4 vCPUs (AMD EPYC).", "r²SCAN single point with electric field gradients on a coarser k-mesh as a check (10 atoms, 1,156 k-points): 72 s on 4 vCPUs (Intel Xeon).", "r²SCAN single point (10 atoms, 576 k-points): 24 s on 4 vCPUs (AMD EPYC).", "Together these used 8.7 vCPU-minutes."]}}